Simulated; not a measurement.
{"formula": "Zr6FeCo", "space_group": "Amm2", "property": "relaxed structure and formation energy", "method": {"name": "r²SCAN", "program": "dft", "known_error": "On magnetic metals in our tests, it missed measured formation enthalpies by 0.08 eV per atom and volumes by 2% on average. Its competing phases and elements may have used any of our builds. Put on one zero, their energies agreed within 0.13 meV per atom in nine of ten, but about one magnetic run in fifty ended in another state."}, "notes": ["A learned potential took the relaxation's first steps, and DFT finished it. No distortion of lower symmetry was looked for, except any that an order of spins or orbitals brings, so the crystal may be unstable against one.", "The hull is built from a list of measured and predicted phases of these elements, in the same method. Most of those were relaxed by a learned potential and then loosely by DFT, which in a few left the potential's cell as it was.", "In our tests the cohesive energies of 22 transition metals missed by 0.4 eV per atom on average, and a compound carries its elements' errors in proportion.", "The states at the Fermi level are averaged over about 0.1 eV.", "A label such as Zr1 counts that element's sites, in the structure's order.", "The formation energy is relative to ω-Zr (lower in r²SCAN than its usual form), ferromagnetic bcc Fe and ferromagnetic fcc Co (lower in r²SCAN than its usual form).", "Our list of phases has no other structure of this formula, so none was compared.", "r²SCAN puts the magnetic metals Cr, Fe and Co too low in energy beside many of their compounds, so one that has been made can seem unstable, most of all where that element is among its competing phases. In our tests, the formation energies of CoSb, Co₂P, Zr₂Co, HfCo₂, FeGe, FeSi and Cr₃Si lay about 0.1 to 0.2 eV per atom above measured ones, but those of Pt's alloys with Cr or Fe (CrPt₃, FePt, FePt₃ and Fe₃Pt) lay about as far below.", "r²SCAN can give a metal moments that are too large, or that the real one lacks, and can choose the wrong order."], "values": {"formation_energy_eV_per_atom": -0.065, "energy_above_hull_meV_per_atom": 52, "cohesive_energy_eV_per_atom": 5.51, "band_gap_eV": 0.0, "states_at_fermi_level_per_eV_per_atom": 0.84, "unenhanced_sommerfeld_coefficient_mJ_per_K2_per_mol_of_atoms": 1.98, "density_g_per_cm3": 6.86, "volume_Å3_per_atom": 20.03, "magnetic_order": "antiferromagnetic", "kind_of_order_is_decided_in_this_method": true, "net_moment_μB_per_formula_unit": 0.0, "dimensions_of_bonding": 3, "is_polar": true, "nearest_neighbours_Å": {"Zr–Co": 2.6, "Zr–Fe": 2.61}, "neighbours": {"Zr1": "3 Fe (2 at 2.65 and 1 at 3.36 Å, the nearest two 76° apart) and 10 Zr (2 at 3.25, 4 at 3.28 and 4 at 3.32 Å)", "Zr2": "3 Co (2 at 2.64 and 1 at 3.36 Å, the nearest two 76° apart) and 12 Zr at 3.25 to 3.57 Å", "Zr3": "2 Fe at 2.61 Å (77° apart), 11 Zr at 3.12 to 3.60 Å and 1 Co at 3.14 Å", "Zr4": "2 Co at 2.60 Å (78° apart), 11 Zr at 3.12 to 3.57 Å and 1 Fe at 3.13 Å", "Fe": "9 Zr (6 at 2.61 to 2.65 and 3 at 3.13 to 3.36 Å) and 2 Fe at 3.25 Å", "Co": "9 Zr (6 at 2.60 to 2.64 and 3 at 3.14 to 3.36 Å) and 2 Co at 3.25 Å"}, "lowest_mixture_of_other_formulas": [{"formula": "Zr", "share_of_atoms": 0.562}, {"formula": "ZrCo", "space_group": "Pm-3m", "share_of_atoms": 0.25, "formation_energy_eV_per_atom": -0.318, "structure_is_from": "the Materials Project"}, {"formula": "ZrFe2", "space_group": "Fd-3m", "share_of_atoms": 0.188, "formation_energy_eV_per_atom": -0.199, "structure_is_from": "the Materials Project"}], "energy_above_that_mixture_meV_per_atom": 52}, "structure": {"cell": {"a": 9.039, "b": 3.253, "c": 10.896}, "sites": [["Zr", "2a", 0, 0, 0], ["Zr", "2b", 0.5, 0, 0.156], ["Zr", "4c", 0.1939, 0, 0.7118], ["Zr", "4c", 0.3065, 0, 0.4412], ["Fe", "2a", 0, 0, 0.3081], ["Co", "2b", 0.5, 0, 0.8473]], "relaxed_in": "r²SCAN", "before_relaxation": {"source": "a calculated one from the Open Quantum Materials Database", "space_group": "Amm2", "cell": {"a": 8.93, "b": 3.282, "c": 10.836}, "sites": [["Zr", "2a", 0, 0, 0], ["Zr", "2b", 0.5, 0, 0.1594], ["Zr", "4c", 0.1916, 0, 0.7177], ["Zr", "4c", 0.3081, 0, 0.4439], ["Fe", "2a", 0, 0, 0.3109], ["Co", "2b", 0.5, 0, 0.852]]}}, "notes_on_the_results": {"notes": ["The relaxed crystal is itself among the listed phases, one from OQMD."]}, "run_times": {"relaxation_and_ground_state": ["The learned potential PET-OMat, first guess at the structure, which DFT may not use (8 atoms): 14 s on 4 vCPUs (Intel Xeon).", "r²SCAN single point, 7 runs (8 atoms): from 19 s (288 k-points, light settings) to 63 s (288 k-points, spin-polarised, light settings) on 4 vCPUs (AMD EPYC), summing to 5.1 min.", "r²SCAN single point, 13 runs (spin-polarised): from 36 s (16 atoms, 144 k-points, light settings) to 2.2 min (32 atoms, 80 k-points, light settings) on 16 vCPUs (AMD EPYC), summing to 14 min.", "r²SCAN relaxation (8 atoms, 288 k-points, spin-polarised, 7 steps): 54 s on 16 vCPUs (AMD EPYC).", "r²SCAN single point (8 atoms, 288 k-points, spin-polarised, light settings): 3.0 min on 4 vCPUs (AMD EPYC).", "r²SCAN single point (16 atoms, 144 k-points, spin-polarised, light settings): 1.8 min on 16 vCPUs (AMD EPYC).", "r²SCAN relaxation, 3 runs (spin-polarised): from 39 s (8 atoms, 288 k-points, 6 steps) to 70 s (16 atoms, 144 k-points, 8 steps) on 16 vCPUs (AMD EPYC), summing to 2.7 min.", "r²SCAN single point, 4 runs (spin-polarised): from 32 s (8 atoms, 640 k-points) to 44 s (16 atoms, 320 k-points) on 16 vCPUs (AMD EPYC), summing to 2.5 min.", "r²SCAN single point with band energies (16 atoms, 320 k-points, bands at 156 k-points, spin-polarised): 72 s on 16 vCPUs (AMD EPYC).", "Together these used 6.7 vCPU-hours."]}}